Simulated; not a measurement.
{"formula": "NiFe2I8", "space_group": "C2/m", "property": "orbital make-up of the electronic states", "method": {"name": "r²SCAN+U+rVV10 (U = 2.4 eV on Ni and 2.5 eV on Fe), with Löwdin's projections of the states", "program": "our DFT code", "known_error": "In our tests on eleven compounds of Cr to Ni, VASP's U, which acts on other orbitals than our DFT code's, gave the d states 1 to 9 points more of the valence edge, in one made the lowest empty state another band's, and moved the d states' centre up by up to 0.4 eV and the anion's p down by up to 0.6 in the five where those were compared, while another choice of orbitals often changes a share by 10 to 60% of itself."}, "notes": ["Our DFT code projects the states on free atoms' orbitals, made orthogonal by Löwdin's method, and our own script averages over energy, so counts and shares are approximate.", "A shell's centre is the mean energy of the middle 80% of its filled states, over all its element's atoms, and its marks are the means around their 10% and 90% points. Its count includes its share of the bonds, so a formally empty shell has one too.", "Energies are from the valence-band top, and states are counted down to −12 eV, or −17 for I 5p. A shell may have gaps between its marks, so its centre is a mean and needn't be a level. Weight in a distant band can pull a mark far out, and the centre too.", "The U lowers the filled states of the shell that it acts on and raises the empty ones, so these figures depend on its size.", "The shares of the highest filled and the lowest empty state are means over any states that are degenerate with them. Those within 0.3 eV can differ, since a flatter band nearby can outweigh that state.", "The rest of the states lies in shells that aren't named, such as most elements' outer s, or in no orbital, as between the atoms. Most metals' empty p shells aren't projected on, so their neighbours' counts and shares take in part of that weight.", "These states are calculated without spin–orbit coupling, which would split I 5p.", "The remaining notes are on the crystal's structure and ground state.", "In our tests on five chlorides and bromides, the gap in r²SCAN with a U was up to 1.5 eV too narrow.", "With spin–orbit coupling a gap in r²SCAN+U+rVV10 is usually too narrow, so it needn't be nearer the real one than the gap without.", "r²SCAN+U+rVV10 can choose the wrong magnetic order, or give one to a crystal that really has none."], "caution": "The crystal's structure or ground state is in some doubt; see the notes after the results.", "structure": {"cell": {"a": 14.177, "b": 8.479, "c": 6.741, "beta": 91.99}, "sites": [["Ni", "2a", 0, 0, 0], ["Fe", "4i", 0.1714, 0, 0.6173], ["I", "4i", 0.1674, 0, 0.2362], ["I", "4i", 0.3421, 0, 0.725], ["I", "8j", 0.08, 0.2321, 0.7684]], "relaxed_in": "r²SCAN+U+rVV10 (U = 2.4 eV on Ni and 2.5 eV on Fe)", "starting_structure": "a calculated one from the Open Quantum Materials Database"}, "values": {"filled_shells": {"Ni 3d": {"electrons_per_atom": 8.5, "centre_eV": -3.78, "lower_mark_eV": -5.2, "upper_mark_eV": -2.0}, "Fe 3d": {"electrons_per_atom": 6.1, "centre_eV": -5.46, "lower_mark_eV": -6.3, "upper_mark_eV": -1.4}, "I 5p": {"electrons_per_atom": 5.4, "centre_eV": -1.62, "lower_mark_eV": -3.6, "upper_mark_eV": -0.3}}, "shares_within_0.3_eV_of_the_valence_band_top_percent": {"I 5p": 94, "Fe 3d": 4, "Ni 3d": 1, "the rest": 1}, "shares_within_0.3_eV_of_the_conduction_band_bottom_percent": {"Fe 3d": 66, "I 5p": 29, "Ni 3d": 1, "the rest": 4}, "shares_of_the_highest_filled_state_percent": {"I 5p": 96, "Ni 3d": 2, "Fe 3d": 1}, "shares_of_the_lowest_empty_state_percent": {"Fe 3d": 67, "I 5p": 29, "the rest": 4}}, "ground_state": {"method": "r²SCAN+U+rVV10", "program": "our DFT code", "energy_above_hull_meV_per_atom": 92, "magnetic_order": "antiferromagnetic"}, "notes_on_the_results": {"notes": ["The remaining notes are on the crystal's structure and ground state.", "The crystal's relaxation moved far from the starting structure.", "The ground state's band edges weren't searched for again with spin–orbit coupling, so its gap with that may be too wide."]}, "run_times": {"this_property": ["Our DFT code, r²SCAN+U+rVV10 single point with density of states (22 atoms, 36 k-points, 252-point k-mesh for the density of states, spin-polarised): 15 min on 16 vCPUs (Intel Xeon)."]}}